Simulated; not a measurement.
{"formula": "MgPtAl", "space_group": "P-62m", "property": "plasma frequency and Fermi velocity", "method": {"name": "r²SCAN", "program": "The DFT code and BoltzTraP2 26.3.1", "known_error": "In our tests on 28 metals, its plasma frequencies missed the measured ones by 13% in the median and were mostly too high, most of all in the magnets Fe and FeSn, at 1.7 and 2.6 times the measured."}, "notes": ["BoltzTraP2 interpolated the bands from 288 irreducible k-points. The sums over the Fermi surface are at 300 K, without spin–orbit coupling. The plasma frequency is Drude's, unscreened. All electrons are taken to have one mean free path λ, which isn't calculated. Correlations that make electrons heavier are left out."], "caution": "The crystal's structure or ground state is in some doubt; see the notes after the results.", "values": {"plasma_frequency_eV": 5.54, "rms_fermi_velocity_1e5_m_per_s": 7.84, "resistivity_times_mean_free_path_1e-16_ohm_m2": 13.0, "lowest_plasma_frequency_eV": 5.48, "highest_plasma_frequency_eV": 5.57, "resistivity_times_mean_free_path_along_best_axis_1e-16_ohm_m2": 12.5, "resistivity_times_mean_free_path_along_worst_axis_1e-16_ohm_m2": 13.3}, "structure": {"cell": {"a": 6.543, "c": 4.068}, "sites": [["Mg", "3f", 0.4171, 0, 0], ["Pt", "1a", 0, 0, 0], ["Pt", "2d", "1/3", "2/3", 0.5], ["Al", "3g", 0.7523, 0, 0.5]], "relaxed_in": "r²SCAN", "starting_structure": "a calculated one from the Alexandria database"}, "ground_state": {"method": "r²SCAN", "program": "dft", "energy_above_hull_meV_per_atom": 29, "magnetic_order": "none"}, "notes_on_the_results": {"notes": ["The plasma frequency is 5.57 eV in the ab plane and 5.48 along c, with a root mean square of 5.54. On their own k-mesh, these sums have 0.32 states per eV and atom at the Fermi level.", "The resistivity times λ is 13.3 × 10⁻¹⁶ Ω m² in the ab plane and 12.5 along c, with a harmonic mean of 13.0.", "The remaining notes are on the crystal's structure and ground state.", "The crystal lies 29 meV per atom above another structure of this formula, one built by analogy with a form of CaPtAl, in space group Pnma."]}, "run_times": {"this_property": ["r²SCAN single point with band energies, 2 runs (9 atoms, 360 k-points): 18 s (bands at 56 k-points) and 48 s (bands at 126 k-points) on 4 vCPUs.", "r²SCAN single point with band energies, 3 runs (9 atoms, 360 k-points): from 10 s (bands at 288 k-points) to 14 s (bands at 320 k-points) on 16 vCPUs (AMD EPYC), summing to 36 s.", "BoltzTraP2, band interpolation and Boltzmann transport, 3 runs (9 atoms, 5 bands): from 6 s (56 irreducible k-points) to 12 s (288 irreducible k-points) on 4 vCPUs (AMD EPYC), summing to 25 s.", "Together these used 16 vCPU-minutes."]}}